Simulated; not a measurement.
{"formula": "Pr2O2(CN2)", "space_group": "P-3m1", "property": "lattice thermal conductivity", "of": {"temperature_K": 300}, "method": {"name": "the phonons' Boltzmann equation with three-phonon, four-phonon and isotope scattering, and wave-like tunnelling between branches, on forces from r²SCAN", "program": "Our DFT code, phono3py 4.13 and FourPhonon 1.3, with our own scripts for the force constants", "known_error": "In our test of r²SCAN near 300 K on 44 crystals that are bonded in three dimensions, it lay typically 13% above single crystals' measured values and 50% above polycrystals', and one in ten was off by a factor of 2."}, "notes": ["The crystal is taken as perfectly ordered, and any mixing of its elements on one kind of site, as in a solid solution, would usually lower the conductivity, and greatly if their masses differ widely.", "The conductivity is a mean over directions, for the perfect lattice as it is at 0 K, whether or not that survives to this temperature.", "The force constants were fitted to the forces in 114 randomly displaced supercells, with Born charges found by perturbation theory in our DFT code with r²SCAN.", "The strongest bonds set the cubic forces' share, which says little of a loosely held atom.", "The carriers' medians are weighted by the heat that each mode carries, and that of the free path needn't be the product of the other two. These medians follow whichever modes still carry the heat, so more scattering can raise them.", "The carriers' speed along a direction is only its part that way, and the figures that name no direction are of the mean.", "Branches are counted from the lowest at each wavevector.", "The phonons' mesh has 1,575 wavevectors, and a listed mode's share of the heat is that of all its equivalent wavevectors together. The modes nearest Γ also stand for the longer waves that the mesh misses, so their shares, and those of the lowest frequencies, depend on the mesh. The four-phonon rates are sampled at random, so the lifetime and share of a mode that is scattered mostly that way can be far off.", "Tunnelling between branches is in the conductivity, and is left out of the shares of the heat and of the medians.", "The 4f levels of Pr, which scatter phonons and hold heat in a real crystal, are left out.", "Wavevectors q are in the reciprocal axes of the conventional cell.", "Our tests of these vibrations against measurement had no crystal with a partly filled 4f shell in the core.", "The remaining notes are on the crystal's structure and ground state.", "Pr is calculated as trivalent, with its 4f electrons held in the core, so their moment and levels are left out. Its PAW file is pslibrary's, regenerated with an added f projector that was set by agreement with VASP.", "Pr's filled 4f level can really lie above the anions' bands, and narrow the gap greatly.", "The gap in r²SCAN is usually too narrow, unless a real 4f level lies inside it."], "caution": "Some of these results are doubtful; see the notes after them.", "values": {"conductivity_W_per_m_K": 8.8, "conductivity_by_axis_W_per_m_K": {"a": 11, "b": 11, "c": 5.0}, "isotopically_pure_conductivity_W_per_m_K": 8.9, "conductivity_in_100_nm_grains_W_per_m_K": 6.3, "conductivity_by_axis_within_one_100_nm_grain_W_per_m_K": {"a": 7.7, "b": 7.7, "c": 3.5}, "frequency_below_which_heat_is_carried_in_100_nm_grains_cm-1": {"50%": 91, "90%": 174}, "percent_of_heat_by_the_lowest_three_branches_in_100_nm_grains": 70, "lattice_thermal_diffusivity_mm2_per_s": 4.6, "isochoric_heat_capacity_MJ_per_m3_K": 1.91, "heat_carriers": {"median_free_path_nm": 30, "median_speed_km_per_s": 2.8, "median_lifetime_ps": 11, "percent_of_heat_capacity_that_carries_half_the_heat": 3.2}, "heat_carriers_along_the_best_direction": {"median_speed_km_per_s": 2.2, "median_lifetime_ps": 9.8, "percent_of_heat_capacity_that_carries_half_the_heat": 2.2}, "heat_carriers_along_the_worst_direction": {"median_speed_km_per_s": 2.3, "median_lifetime_ps": 17, "percent_of_heat_capacity_that_carries_half_the_heat": 0.54}, "frequency_below_which_heat_is_carried_cm-1": {"50%": 74, "90%": 157}, "percent_of_heat_by_frequency_cm-1": {"0 to 20": 3, "20 to 40": 20, "40 to 60": 13, "60 to 80": 18, "80 to 100": 14, "100 to 120": 11, "120 to 140": 7, "140 to 160": 5, "160 to 180": 3, "180 to 200": 2, "over 200": 5}, "percent_of_heat_by_branch": {"1": 21, "2": 33, "3": 23, "4": 7, "5": 8, "6": 2, "7 to 21": 5}, "modes_that_carry_the_most_heat": [{"branch": 3, "at": "q = (1/15, 0, 0)", "equivalent_wavevectors": 6, "frequency_cm-1": 37, "speed_km_per_s": 5.6, "lifetime_ps": 59, "percent_of_heat": 5.6}, {"branch": 2, "at": "q = (0, 1/15, 1/7)", "equivalent_wavevectors": 6, "frequency_cm-1": 27, "speed_km_per_s": 3.2, "lifetime_ps": 74, "percent_of_heat": 1.9}, {"branch": 2, "at": "q = (1/15, 0, 1/7)", "equivalent_wavevectors": 6, "frequency_cm-1": 27, "speed_km_per_s": 3.2, "lifetime_ps": 55, "percent_of_heat": 1.4}, {"branch": 2, "at": "q = (1/15, 0, 0)", "equivalent_wavevectors": 6, "frequency_cm-1": 19, "speed_km_per_s": 2.9, "lifetime_ps": 57, "percent_of_heat": 1.4}, {"branch": 3, "at": "q = (1/15, 1/15, 0)", "equivalent_wavevectors": 6, "frequency_cm-1": 63, "speed_km_per_s": 5.4, "lifetime_ps": 20, "percent_of_heat": 1.3}, {"branch": 3, "at": "q = (1/15, 0, 1/7)", "equivalent_wavevectors": 6, "frequency_cm-1": 44, "speed_km_per_s": 4.8, "lifetime_ps": 20, "percent_of_heat": 1.2}, {"branch": 3, "at": "q = (1/15, 1/15, 1/7)", "equivalent_wavevectors": 12, "frequency_cm-1": 65, "speed_km_per_s": 5.0, "lifetime_ps": 10, "percent_of_heat": 1.1}, {"branch": 3, "at": "q = (0, 1/15, 1/7)", "equivalent_wavevectors": 6, "frequency_cm-1": 43, "speed_km_per_s": 4.6, "lifetime_ps": 19, "percent_of_heat": 1.1}], "heat_capacity_weighted_anharmonic_linewidth_percent_of_frequency": 2.5, "that_linewidth_without_four_phonon_scattering_percent": 1.5, "cubic_forces_at_classical_thermal_displacements_percent_of_harmonic": 16, "four_phonon_percent_of_heat_carrying_phonons_scattering": 18, "tunnelling_percent_of_conductivity": 4}, "structure": {"cell": {"a": 3.949, "c": 8.386}, "sites": [["Pr", "2d", "1/3", "2/3", 0.3184], ["C", "1a", 0, 0, 0], ["O", "2d", "1/3", "2/3", 0.6037], ["N", "2c", 0, 0, 0.1465]], "relaxed_in": "r²SCAN", "starting_structure": "a calculated one from the Materials Project"}, "ground_state": {"method": "r²SCAN", "program": "our DFT code", "energy_above_hull_meV_per_atom": 0, "magnetic_order_without_4f_moments": "none"}, "notes_on_the_results": {"notes": ["The conductivity would be 31% higher without four-phonon scattering, and 2% lower in the relaxation-time approximation.", "Our own correction for the longest sound waves, which phono3py's mesh samples poorly, gives 7% of the conductivity.", "The grains' walls are taken to scatter every phonon. The conductivity in grains includes 0.34 W/(m K) of tunnelling, which was calculated again with the walls' scattering added to the modes' widths. The values by axis within one grain include tunnelling.", "Tunnelling isn't calculated again for the mean values without four-phonon scattering and with one isotope of each element, but is held at 0.33 W/(m K).", "By the fitted force constants, the lowest optical mode at Γ is 94 cm⁻¹, moving the atoms mostly perpendicular to c, with 88% of its kinetic energy on Pr; and the lowest mode of the waves that double the cell, at A, is 14 cm⁻¹, moving the atoms mostly perpendicular to c, with 82% of its kinetic energy on Pr. Under 40 cm⁻¹ the fit can be off by tens of cm⁻¹, and can hide a weak instability. A mode can be low because its atoms are heavy, so these shares needn't show which atom is held most loosely.", "The widths and the four-phonon share may be too high, and the conductivity too low, since the crystal has stiff bonds, with phonons up to 2190 cm⁻¹, and where such bonds swing, as in a molecular ion, this method can overstate four-phonon scattering.", "A separate calculation of its harmonic spectrum, by frozen waves, found no imaginary mode at its own wavevectors."]}, "run_times": {"this_property": ["Drawing of randomly displaced supercells: 1 s on 4 vCPUs (AMD EPYC).", "Our DFT code, r²SCAN single point, 118 runs: from 7 s (21 atoms, 2×2×2 k-mesh) to 22 s (35 atoms, 2×2×2 k-mesh) on 4 vCPUs, summing to 29 min.", "Our DFT code, r²SCAN DFPT permittivity and Born charges with their ground state (7 atoms, 108 k-points, 144-point k-mesh for the field's response in a reduced basis, 400-point k-mesh for the sum of the electric susceptibility): 96 s on 4 vCPUs (Intel Xeon).", "phono3py and FourPhonon, phonon Boltzmann transport with three-phonon scattering and randomly sampled four-phonon processes, after a fit of force constants to given forces (7 atoms, 1,575 three-phonon q-points): 4.3 min on 16 vCPUs (AMD EPYC).", "Together these used 3.2 vCPU-hours."]}}